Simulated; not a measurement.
{"formula": "Ba7I2Cl12", "space_group": "P-6", "property": "electric field gradients and quadrupole couplings", "method": {"name": "r²SCAN+rVV10", "program": "dft", "known_error": "In our tests on 74 crystals, 83 quadrupole couplings of various elements lay typically 10% from the measured ones, and within 25% four times in five, though small ones can be far off."}, "notes": ["The gradients are for atoms at rest. Vzz is the tensor's principal value of largest size. A coupling is the size of eQVzz/h, for the isotope's tabulated quadrupole moment Q (Stone, IAEA, INDC(NDS)-0833, 2021). A site's number counts its element's sites in the structure's order.", "Spin–orbit coupling is left out, which can move the gradients at and beside I. In our tests it moved some heavy elements' by next to nothing, and Bi's in Bi₂Se₃ by over half.", "The remaining notes are on the crystal's structure and ground state.", "The gap of a halide in r²SCAN+rVV10 is typically 25 to 35% too narrow, by our tests.", "With spin–orbit coupling a gap in r²SCAN+rVV10 is usually too narrow, so it needn't be nearer the real one than the gap without."], "values": {"sites": {"Ba1": {"Vzz_1e21_V_per_m2": 7.43, "asymmetry": 0.0, "isotope": "137Ba", "quadrupole_coupling_size_MHz": 42.4, "highest_NQR_line_MHz": 21.2}, "Ba2": {"Vzz_1e21_V_per_m2": -6.6, "asymmetry": 0.23, "isotope": "137Ba", "quadrupole_coupling_size_MHz": 37.7, "highest_NQR_line_MHz": 19.0}, "Ba3": {"Vzz_1e21_V_per_m2": 5.99, "asymmetry": 0.79, "isotope": "137Ba", "quadrupole_coupling_size_MHz": 34.2, "highest_NQR_line_MHz": 18.8}, "I1": {"Vzz_1e21_V_per_m2": 5.41, "asymmetry": 0.0, "isotope": "127I", "quadrupole_coupling_size_MHz": 90.1, "highest_NQR_line_MHz": 27.0}, "I2": {"Vzz_1e21_V_per_m2": 3.25, "asymmetry": 0.0, "isotope": "127I", "quadrupole_coupling_size_MHz": 54.1, "highest_NQR_line_MHz": 16.2}, "Cl1": {"Vzz_1e21_V_per_m2": 1.88, "asymmetry": 0.1, "Vzz_axis": "at right angles to c", "isotope": "35Cl", "quadrupole_coupling_size_MHz": 3.71, "highest_NQR_line_MHz": 1.86}, "Cl2": {"Vzz_1e21_V_per_m2": 1.12, "asymmetry": 0.05, "Vzz_axis": "at right angles to c", "isotope": "35Cl", "quadrupole_coupling_size_MHz": 2.21, "highest_NQR_line_MHz": 1.11}, "Cl3": {"Vzz_1e21_V_per_m2": 2.2, "asymmetry": 0.1, "Vzz_axis": "at right angles to c", "isotope": "35Cl", "quadrupole_coupling_size_MHz": 4.35, "highest_NQR_line_MHz": 2.18}, "Cl4": {"Vzz_1e21_V_per_m2": -2.9, "asymmetry": 0.29, "Vzz_axis": "at right angles to c (towards a neighbouring Ba)", "isotope": "35Cl", "quadrupole_coupling_size_MHz": 5.74, "highest_NQR_line_MHz": 2.91}}}, "structure": {"cell": {"a": 12.523, "c": 4.772}, "sites": [["Ba", "1a", 0, 0, 0], ["Ba", "3j", 0.4115, 0.1186, 0], ["Ba", "3k", 0.1206, 0.711, 0.5], ["I", "1c", "1/3", "2/3", 0], ["I", "1f", "2/3", "1/3", 0.5], ["Cl", "3j", 0.1187, 0.2774, 0], ["Cl", "3j", 0.4336, 0.3736, 0], ["Cl", "3k", 0.05, 0.4367, 0.5], ["Cl", "3k", 0.2196, 0.1237, 0.5]], "relaxed_in": "r²SCAN+rVV10", "starting_structure": "a calculated one from the Alexandria database"}, "ground_state": {"method": "r²SCAN+rVV10", "program": "dft", "energy_above_hull_meV_per_atom": 2, "magnetic_order": "none"}, "notes_on_the_results": {"notes": ["By Löwdin's projections, Cl1's p orbital along the axis of Vzz holds 1.80 electrons, and the two across it 1.83 each on average; Cl3's p orbital along the axis of Vzz holds 1.81 electrons, and the two across it 1.84 each on average; Cl4's p orbital along the axis of Vzz holds 1.86 electrons, and the two across it 1.83 each on average. These counts move charge from anions to cations, so they compare only between sites with like neighbours, and to about 0.03 electron. In our tests an imbalance of under 0.2 electron followed the gradient poorly."]}, "run_times": {"this_property": ["r²SCAN+rVV10 single point with electric field gradients (21 atoms, 72 k-points): 8 s on 16 vCPUs (AMD EPYC).", "r²SCAN+rVV10 single point (21 atoms, 72 k-points): 21 s on 16 vCPUs (Intel Xeon).", "Together these used 7.7 vCPU-minutes."]}}